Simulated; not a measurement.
{"formula": "TiSi", "space_group": "Pnma", "property": "relaxed structure and ground state", "method": {"name": "B3LYP", "program": "dft", "in_general": "The crystal is relaxed with density functional theory in a plane-wave PAW code, using B3LYP, a hybrid functional that was fitted to molecules, with a fifth of exact exchange, with spin. DFT starts from a learned potential's guess (PET-MAD or PET-OMat) where that lies near the starting structure, and from the starting structure too where the guess goes far. A few collinear magnetic orders are tried wherever a moment survives, and the relaxation keeps the starting symmetry unless such an order lowers it. All this is at 0 K, for perfectly ordered crystals, without zero-point energy, spin–orbit coupling, a Hubbard U or long-range dispersion forces. Here r²SCAN relaxes each crystal first and searches its magnetic orders. B3LYP then relaxes it again on a coarser k-mesh, and its energy is corrected to the usual mesh by the change that r²SCAN shows between the two. In HSE06, where we tested it, that leaves an error of about 2 meV per atom in an insulator, and up to 20 in a metal. Where both functionals give a crystal no moments and a gap of over 0.15 eV, and r²SCAN shows that the coarser mesh displaces its structure, that is corrected in the same way."}, "notes": ["B3LYP began from r²SCAN's result, and ran on a coarser k-mesh. Its energy is corrected to the usual mesh by the change that r²SCAN shows between the two, which in a metal leaves it uncertain by 5 to 20 meV per atom."], "values": {"volume_Å3_per_atom": 14.98, "density_g_per_cm3": 4.21, "band_gap_eV": 0.0, "magnetic_order": "none"}, "structure": {"cell": {"a": 6.569, "b": 3.643, "c": 5.008}, "sites": [["Ti", "4c", 0.1766, 0.25, 0.1285], ["Si", "4c", 0.0444, 0.25, 0.6469]], "relaxed_in": "B3LYP", "starting_structure": "a calculated one from the Materials Project", "before_relaxation": {"space_group": "Pnma", "cell": {"a": 6.512, "b": 3.632, "c": 4.993}, "sites": [["Ti", "4c", 0.1757, 0.25, 0.1282], ["Si", "4c", 0.0439, 0.25, 0.6446]]}}, "notes_on_the_results": {"notes": ["Relaxed TiSi: space group Pnma, 8 atoms in the primitive cell, 14.98 Å³ per atom, 4.21 g/cm³", "Neighbours: Ti has 7 Si at 2.56 to 2.78 Å and 6 Ti (2 at 3.22 and 4 at 3.24 Å). Si has 2 Si at 2.41 Å and 7 Ti at 2.56 to 2.78 Å.", "Formation energy: −0.623 eV per atom, from hcp Ti (space group P6_3/mmc) and Si (space group Fd-3m).", "Magnetism: no moments. No lower state with moments came from a search in r²SCAN, or from a start with high spins in B3LYP.", "r²SCAN had relaxed the crystal to 14.74 Å³ per atom.", "Band gap (B3LYP): none, so it is a metal."]}, "run_times": {"this_calculation": ["r²SCAN single point, 7 runs (8 atoms): from 7 s (108 k-points) to 15 s (700 k-points) on 4 vCPUs (Intel Xeon), summing to 72 s.", "r²SCAN relaxation, 2 runs (8 atoms): 14 s (320 k-points, 6 steps) and 27 s (700 k-points, 4 steps) on 4 vCPUs (Intel Xeon 6975P-C).", "B3LYP single point, 3 runs (8 atoms, 108 k-points): from 41 s to 2.5 min (spin-polarised) on 16 vCPUs (AMD EPYC), summing to 4.5 min.", "B3LYP relaxation (8 atoms, 108 k-points, 5 steps): 3.8 min on 16 vCPUs (AMD EPYC).", "Together these used 2.3 vCPU-hours."]}}